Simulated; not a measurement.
{"formula": "Na2CeTeO6", "space_group": "R-3", "property": "refractive index and optical absorption", "method": {"name": "r²SCAN by independent particles, moved to HSE06's gap, without excitons, local fields, phonons or spin–orbit coupling", "program": "dft", "known_error": "In our tests on 54 crystals with direct gaps over 1.2 eV, it missed the refractive index measured below the gap by 3% on average, while Abbe numbers were about a quarter too high, and absorption near the edge was often only half the measured."}, "notes": ["If p, d or f levels of Te form a band edge, spin–orbit coupling mixes them, which can brighten a weak or forbidden transition, though not one that parity forbids, and can shrink the spread between polarisations. r²SCAN misplaces the f levels of Ce, so the transitions from or to them are unreliable.", "The onsets share the error of HSE06's gap. In our three tests on gaps that end in an empty f level, HSE06 without spin–orbit coupling lay 0 to 1.1 eV above the measured optical gap.", "Coordinates of k are in the reciprocal axes of the conventional cell.", "The remaining notes are on the crystal's structure and ground state.", "The gap in r²SCAN is typically 20 to 30% too narrow, by our tests."], "caution": "Some of these results are doubtful; see the notes after them.", "structure": {"cell": {"a": 5.706, "c": 14.038}, "sites": [["Na", "6c", 0, 0, 0.2597], ["Ce", "3a", 0, 0, 0], ["Te", "3b", 0, 0, 0.5], ["O", "18f", 0.0306, 0.4296, 0.2459]], "relaxed_in": "r²SCAN", "starting_structure": "a calculated one from the Alexandria database"}, "values": {"refractive_index_at_long_wavelengths": 1.93, "electronic_permittivity": 3.71, "refractive_index_at_589_nm": 1.98, "refractive_index_at_589_nm_by_polarisation": {"across c": 1.99, "along c": 1.97}, "birefringence_at_long_wavelengths": 0.021, "birefringence_at_589_nm": 0.023, "abbe_number": 21, "onset_of_direct_absorption_at_1_per_μm_eV": 3.88, "onset_above_band_gap_eV": 0.19, "onset_of_direct_absorption_at_10_per_μm_eV": 4.09, "direct_absorption_at_589_nm_per_μm": 0, "efficiency_of_an_ideal_solar_cell_0.5_μm_thick_by_direct_absorption_percent": 0.1}, "ground_state": {"method": "r²SCAN", "program": "dft", "energy_above_hull_meV_per_atom": 21, "magnetic_order": "none"}, "notes_on_the_results": {"notes": ["Every transition is moved up by 1.55 eV, which makes the least direct gap 3.83 eV, as in HSE06. The band gap in HSE06 is 3.69 eV, and without phonons nothing is absorbed between the two.", "The transition across r²SCAN's least direct gap, at the zone-boundary point k = (0.5, 0, 0.5), is forbidden or nearly so: its Kane energy 2|p|²/m is under 0.01 eV. No transition at that point up to 3.0 eV higher has a mean Kane energy of 1 eV.", "Some polarisation reaches 1 per μm at 3.88 eV, and at 4.05 eV all of them do, a spread of 0.17 eV. By axis, it is first reached at 3.88 eV across c and 4.05 eV along c. In between, the strongest absorption falls back to 0.66 per μm, at 4.00 eV.", "Up to 11 eV, the mean ε₂, smoothed by 0.1 eV, has peaks of 2.5 at 4.5 eV, 2.8 at 6.0 eV and 3.9 at 9.8 eV.", "Spin–orbit coupling, which is left out, narrows the least direct gap by 0.06 eV, and may move the onsets by as much."]}, "run_times": {"this_property": ["HSE06 single point with band energies (10 atoms, 4×4×4 k-mesh, bands at 2 k-points): 37 s on 16 vCPUs (Intel Xeon).", "r²SCAN single point with independent-particle optics (10 atoms, 5×5×5 k-mesh, 83 bands, k·p interpolation between the k-points): 39 s on 4 vCPUs (Intel Xeon).", "r²SCAN single point with independent-particle optics (10 atoms, 5×5×5 k-mesh, 1 k-point for the optics, 27 empty bands): 18 s on 4 vCPUs (Intel Xeon).", "Together these used 14 vCPU-minutes."]}}